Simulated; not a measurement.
{"formula": "Cr2CAs", "space_group": "P6_3/mmc", "property": "electric field gradients and quadrupole couplings", "method": {"name": "r²SCAN", "program": "dft", "known_error": "In our tests on 74 crystals, none a known magnet or with a U, 83 quadrupole couplings lay typically 10% from the measured ones, but small ones can be far off, and in four salts with nearly degenerate d orbitals Fe's Mössbauer splittings were mostly 1.6 to 3 times too large."}, "notes": ["The gradients are for atoms at rest. Vzz is the tensor's principal value of largest size. A coupling is the size of eQVzz/h, for the isotope's tabulated quadrupole moment Q (Stone, IAEA, INDC(NDS)-0833, 2021).", "The gradients are those of the magnetic state, whose order, uneven filling of the orbitals or slight distortion can give a site a gradient or an asymmetry that the structure's symmetry forbids. Where it makes a site's atoms differ, the largest is given. An NQR line leaves out the hyperfine field of that order, which would split it.", "The remaining notes are on the crystal's structure and ground state.", "r²SCAN puts the magnetic metals Cr, Fe and Co too low in energy beside many of their compounds, so one that has been made can seem unstable, most of all where that element is among its competing phases.", "r²SCAN can give a metal moments that are too large, or that the real one lacks, and can choose the wrong order."], "caution": "Some of these results are doubtful; see the notes after them.", "structure": {"cell": {"a": 3.138, "c": 11.201}, "sites": [["Cr", "4f", "1/3", "2/3", 0.589], ["C", "2a", 0, 0, 0], ["As", "2c", "1/3", "2/3", 0.25]], "relaxed_in": "r²SCAN", "starting_structure": "a calculated one from the Open Quantum Materials Database"}, "values": {"sites": {"Cr": {"Vzz_1e21_V_per_m2": 0.48, "asymmetry": 0.0, "isotope": "53Cr", "quadrupole_coupling_size_MHz": 1.74, "highest_NQR_line_MHz": 0.871}, "C": {"Vzz_1e21_V_per_m2": 0.32, "asymmetry": 0.0}, "As": {"Vzz_1e21_V_per_m2": -11.9, "asymmetry": 0.0, "Vzz_axis": "along c", "isotope": "75As", "quadrupole_coupling_size_MHz": 89.7, "highest_NQR_line_MHz": 44.8}}}, "ground_state": {"method": "r²SCAN", "program": "dft", "energy_above_hull_meV_per_atom": 71, "magnetic_order": "antiferromagnetic"}, "notes_on_the_results": {"notes": ["By Löwdin's projections, As's p orbital along the axis of Vzz holds 1.35 electrons, and the two across it 1.16 each on average. These counts move charge from anions to cations, so they compare only between sites with like neighbours, and to about 0.03 electron. In our tests an imbalance of under 0.2 electron followed the gradient poorly.", "At Cr and C, a coarser mesh of k-points may change the gradient by up to a quarter, or by 0.04 × 10²¹ V/m² where it is small."]}, "run_times": {"this_property": ["r²SCAN single point with electric field gradients, 2 runs (8 atoms, spin-polarised): 48 s (2,400 k-points) and 1.7 min (5,408 k-points) on 16 vCPUs (Intel Xeon).", "r²SCAN single point (8 atoms, 1,280 k-points, spin-polarised): 2.8 min on 4 vCPUs (Intel Xeon).", "Together these used 51 vCPU-minutes."]}}